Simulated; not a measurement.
{"property": "hyperfine couplings of a paramagnetic defect, as ESR and ENDOR would see them", "host": "hexagonal La₂O₃", "formula": "La2O3", "defect": "Hf on a site of La next to Si on a site of La", "symbol": "Hf_La–Si_La", "charge": 1, "spin_S": "1/2", "method": "Every coupling is calculated by DFT, and not measured, in the plane-wave PAW program VASP 6.6.1 (a patched build), with the tensors as in Szász, Hornos, Marsman and Gali (Phys. Rev. B 88, 075202). Each is under its method's name: the screened hybrid HSE06; DD-PBE0, an unscreened hybrid with a share of 1/ε∞ = 0.225 of exact exchange (with ε∞ from r²SCAN in our DFT code); the meta-GGA r²SCAN; or the GGA PBEsol. With less exact exchange a trapped carrier tends to spread further. The cell has 120 sites, on r²SCAN's lattice from our DFT code, with the Γ point alone, a cutoff of 400 eV and the PAW files Hf_sv, La_GW, O and Si_GW. The starting structure and the spin came from an earlier search over sites, shapes and spins, in r²SCAN and HSE06 in our DFT code. HSE06 relaxed it at that spin, aiming at forces under 0.05 eV/Å. Each method was then made self-consistent at that one structure and spin, from HSE06's orbitals. The contact term includes VASP's perturbative term for the core's polarisation at O, which VASP finds with a GGA's potential in every method. It leaves out the frozen core's polarisation at Hf, La and Si. No quadrupole coupling is given for Hf and La, as the field gradient there depends too much on the PAW file or on spin–orbit coupling. The calculation is scalar-relativistic, with no spin–orbit coupling, and so has no g shift and no orbital term. It has no vibrations either. Nuclear spins, moments and abundances are from EasySpin's table, after Stone (IAEA INDC(NDS)-0658 and 0650).", "lab_check": "Couplings of a host's own d metal, or of a guest like it, with spin in its d shell are hardly checked, and may be as poor as those of other transition metals. For transition-metal guests' own nuclei, the method missed its check against 28 measured couplings: HSE06's median error in a coupling's size was 39%, with 8 within 30%. DD-PBE0's was 39%, r²SCAN's 51% and PBEsol's 48%. Even the 16 d³ and d⁵ ions of V to Fe, which have little orbital moment, were all too small in size in HSE06, by 30 to 57%. The 5 d⁷ and d⁸ ions of Co, Ni and Cu, whose orbital term is left out, were all too large, by 15 to 216%. For nuclei other than transition-metal guests' own, the method passed its check against 73 measured couplings of 45 centres: HSE06's median error in a coupling's size was 7%, with 65 within 30%. DD-PBE0's was 7%, r²SCAN's 10% and PBEsol's 19%. HSE06's median error in 16 measured quadrupole couplings' sizes was 8%, and 58 of 71 centres had the point group of their source's model. Signs weren't checked, and many of the measured values were read from abstracts or from others' tables. Another 8 measured centres have no finished calculation.", "known_error": "In tests in HSE06 on a few centres, the largest coupling of the atom with the most spin changed by up to 7% in a cell twice as large (5 centres, in SiC, AlN, Si₃N₄ and HfO₂), by up to 3% with a higher cutoff and finer grids (9 centres), and by under 1% when relaxed further (10). In the first two of those tests, weaker couplings changed by up to 11% and 6%. All of those were at the Γ point. For five more centres in smaller cells of InGaZnO₄, In₂O₃ and ZnO, three of them at a mean-value point, the higher cutoff and finer grids changed none by over 4%. In narrower gaps the spin reaches further, and the errors are larger: for Se⁺ in Si, in PBEsol, 512 sites on a mesh changed the nearest Si's coupling by about 20%, and a weaker one by over a factor of two. Each PAW file was tested on a few small radicals or free ions, against all-electron X2C in PySCF in the same functional, with the coupling's operator by our own code. Each isotope below has VASP's error in a for the worst test with s-like spin, and for the worst with pure p or d spin, whose a comes from polarisation alone, where there was such a test. Those errors are percentages of the all-electron HSE06 value, and a positive one lies on the side away from zero. With p or d spin, much of r²SCAN's and PBEsol's difference from HSE06 in a is this error in the core's treatment, so b and the atoms' spins compare the functionals more fairly. The field gradients weren't tested in that way. Quadrupole couplings of B, Zn, Ga, Ge and In may be somewhat off. Searching 61 defects again, with three times the random moves, found a lower state at 7 of their 183 stable charges (4%).", "definitions": "Couplings are for H = S·A·I, with the state's whole spin S, and include the sign of the isotope's magnetic moment. The isotropic part a is the contact term. The axial part b is half of the dipolar principal value of largest size, so an axial tensor has a + 2b along its axis and a − b across it. At g = 2, 28.0 MHz splits a line by 1 mT. Vzz is the electric field gradient's principal value of largest size, and η is |Vxx − Vyy|/|Vzz|. In the methods other than HSE06, b and Vzz are from the principal values whose axes lie nearest to HSE06's. An atom's spin is the net spin, in electrons, of all the space that is nearer to it than to any other atom, so a vacancy's is shared among its neighbours. The parts by angular momentum are those within its PAW sphere, which misses much of a diffuse orbital and can take in some of a neighbour's. Places are in Å from the defect's middle. They and the axes are in the Cartesian frame of the primitive cell below. A small v is a vacancy.", "notes": ["In the search this charge was never the lowest, at any Fermi level in the gap, so it would be seen only out of equilibrium, as after light or irradiation.", "Spin lies in the d shell of La. Except in high-spin d⁵ and octahedral d³, the missing orbital term can change its couplings by up to a factor of three, or even their sign."], "structure_in_HSE06": {"in_words": "One Hf lies 0.32 Å from a 7-fold site of La, with 6 O at 2.06 to 2.16 Å. One Si lies 0.71 Å from a 7-fold site of La, with 4 O at 1.63 to 1.68 Å. Those two atoms are 3.51 Å apart. Of the host's other atoms, these have drawn together: O–La from 3.68 to 2.97 Å.", "atoms_as_element_x_y_z_spin": ["Hf 0.97 -0.55 1.36 0.00", "Si -0.97 0.55 -1.36 0.01", "O 0.29 -0.18 -2.10 0.00", "O -2.42 -0.23 -1.52 0.05", "O -1.00 2.20 -1.53 0.05", "O -0.67 0.38 0.28 0.03", "O 2.47 -1.41 2.48 0.00", "O 2.48 0.42 0.28 0.00", "O 0.89 -2.36 0.28 0.00", "O 0.87 1.26 2.48 0.00", "O -0.65 -1.39 2.51 0.00", "La -2.94 -0.39 1.06 0.16", "La -1.13 2.72 1.08 0.18", "O -1.23 -2.13 -3.64 0.00", "La 0.89 -2.74 4.15 0.00", "La 2.83 0.63 4.14 0.00", "O 1.32 2.02 -3.65 0.00", "O 0.93 -0.49 4.94 0.00", "La -1.03 0.57 4.18 0.01", "O -3.46 1.98 -3.57 0.00", "La 0.78 -2.67 -2.12 0.00", "La 4.71 -0.44 1.01 0.00", "La 2.75 -3.85 0.99 0.00", "La 2.73 0.66 -2.10 0.00"]}, "spin_on_all_atoms_by_element": {"HSE06": {"Hf": 0.0, "La": 0.56, "O": 0.43, "Si": 0.01}, "DD-PBE0": {"Hf": 0.0, "La": 0.56, "O": 0.43, "Si": 0.01}, "r²SCAN": {"Hf": 0.0, "La": 0.59, "O": 0.4, "Si": 0.01}, "PBEsol": {"Hf": 0.0, "La": 0.6, "O": 0.39, "Si": 0.01}}, "isotopes": {"¹⁷⁷Hf": {"I": "7/2", "γ/2π_MHz/T": 1.728, "Q_barn": 3.37, "natural_abundance_percent": 18.6, "tests_on_radicals": {"with pure d spin": "none", "with s-like spin": {"all_electron_a_in_HSE06_MHz": 511, "VASP's_error_percent": {"HSE06": 10, "r²SCAN": 10, "PBEsol": 12}}, "VASP's_error_in_b_in_HSE06_percent": -7}}, "²⁹Si": {"I": "1/2", "γ/2π_MHz/T": -8.465, "natural_abundance_percent": 4.6832, "tests_on_radicals": {"with s-like spin": {"all_electron_a_in_HSE06_MHz": -416, "VASP's_error_percent": {"HSE06": 1, "r²SCAN": -5, "PBEsol": 2}}, "with pure p spin": {"all_electron_a_in_HSE06_MHz": -145, "VASP's_error_percent": {"HSE06": 3, "r²SCAN": -15, "PBEsol": 8}}, "VASP's_error_in_b_in_HSE06_percent": -1}}, "¹³⁹La": {"I": "7/2", "γ/2π_MHz/T": 6.061, "Q_barn": 0.2, "natural_abundance_percent": 99.91, "tests_on_radicals": {"with pure d spin": "none", "with s-like spin": {"all_electron_a_in_HSE06_MHz": 2920, "VASP's_error_percent": {"HSE06": -8, "r²SCAN": -11, "PBEsol": -17}}, "VASP's_error_in_b_in_HSE06_percent": -2}}, "¹⁷O": {"I": "5/2", "γ/2π_MHz/T": -5.774, "Q_barn": -0.0256, "natural_abundance_percent": 0.038, "tests_on_radicals": {"with s-like spin": {"all_electron_a_in_HSE06_MHz": -275, "VASP's_error_percent": {"HSE06": 3, "r²SCAN": 15, "PBEsol": 6}}, "with pure p spin": {"all_electron_a_in_HSE06_MHz": -58.8, "VASP's_error_percent": {"HSE06": 5, "r²SCAN": 69, "PBEsol": 19}}, "VASP's_error_in_b_in_HSE06_percent": 2}}}, "about_the_shells": "No symmetry was imposed on the runs. The approximate point group has those of the crystal's operations that keep the nearby atoms within 0.07 Å (0.2 Å in a flexible network, if its bonds match), and the main spins and their couplings within 15%, in HSE06 or on a mesh if one was run. Spins and tensors are averaged over it, since the supercell and its k-point often have less symmetry than the defect. Where they split like nuclei by more than that, the group found is too low. A shell is the nuclei of one element that lie about as far from the defect's middle and whose principal values match within about 5% of the largest, by symmetry or by chance. Its values are their mean, and its place, neighbours and axis are those of one of them. Only the defect's own atoms, those with the most spin and the most strongly coupled are given, and none that lies nearly as close to the defect's image in the next cell. The values are for one frozen structure, whose spin can be gathered on fewer atoms than ESR finds. A real centre that hops or tunnels between like distortions shows their average, and one on another of the host's sites may differ.", "approximate_point_group": "C1", "shells": [{"nucleus": "¹⁷⁷Hf", "count": 1, "role": "the defect's own", "place_Å": "0.97 -0.55 1.36", "from_the_nearest_atom_with_the_most_spin_Å": 3.9, "neighbours": "6 O at 2.06 to 2.16 Å", "spin_on_each_atom": {"HSE06": 0.002, "DD-PBE0": 0.002, "r²SCAN": 0.002, "PBEsol": 0.003}, "spin_in_its_sphere_in_HSE06": {"d": 0.002}, "isotropic_a_MHz": {"HSE06": 10.1, "DD-PBE0": 10.1, "r²SCAN": 8.61, "PBEsol": 9.36}, "axial_b_MHz": {"HSE06": 0.18, "DD-PBE0": 0.18, "r²SCAN": 0.16, "PBEsol": 0.12}, "principal_values_in_HSE06_MHz": [10.5, 10.1, 9.86], "axis_of_b_in_HSE06": "0.84 -0.53 0.10"}, {"nucleus": "²⁹Si", "count": 1, "role": "the defect's own", "place_Å": "-0.97 0.55 -1.36", "from_the_nearest_atom_with_the_most_spin_Å": 3.27, "neighbours": "4 O at 1.63 to 1.68 Å", "spin_on_each_atom": {"HSE06": 0.007, "DD-PBE0": 0.007, "r²SCAN": 0.006, "PBEsol": 0.006}, "spin_in_its_sphere_in_HSE06": {"p": -0.001}, "isotropic_a_MHz": {"HSE06": -5.08, "DD-PBE0": -5.24, "r²SCAN": -6.53, "PBEsol": -7.44}, "axial_b_MHz": {"HSE06": -0.29, "DD-PBE0": -0.28, "r²SCAN": -0.26, "PBEsol": -0.26}, "principal_values_in_HSE06_MHz": [-5.65, -4.79, -4.79], "axis_of_b_in_HSE06": "-0.65 0.40 0.65"}, {"nucleus": "¹³⁹La", "count": 1, "role": "the one with the most spin in HSE06", "place_Å": "-1.13 2.72 1.08", "neighbours": "7 O at 2.32 to 2.97 Å", "spin_on_each_atom": {"HSE06": 0.177, "DD-PBE0": 0.176, "r²SCAN": 0.173, "PBEsol": 0.151}, "spin_in_its_sphere_in_HSE06": {"s": 0.002, "p": 0.006, "d": 0.083, "f": 0.016}, "isotropic_a_MHz": {"HSE06": 40.5, "DD-PBE0": 39.4, "r²SCAN": 50.9, "PBEsol": 43.9}, "axial_b_MHz": {"HSE06": 7.27, "DD-PBE0": 7.65, "r²SCAN": 6.33, "PBEsol": 7.75}, "principal_values_in_HSE06_MHz": [55.1, 34.4, 32.1], "axis_of_b_in_HSE06": "0.70 0.61 0.36"}, {"nucleus": "¹³⁹La", "count": 1, "place_Å": "-2.94 -0.39 1.06", "from_the_nearest_atom_with_the_most_spin_Å": 3.6, "neighbours": "7 O at 2.32 to 2.89 Å", "spin_on_each_atom": {"HSE06": 0.162, "DD-PBE0": 0.161, "r²SCAN": 0.16, "PBEsol": 0.14}, "spin_in_its_sphere_in_HSE06": {"s": 0.002, "p": 0.005, "d": 0.073, "f": 0.016}, "isotropic_a_MHz": {"HSE06": 35.6, "DD-PBE0": 34.7, "r²SCAN": 47.5, "PBEsol": 42.3}, "axial_b_MHz": {"HSE06": 7.94, "DD-PBE0": 8.26, "r²SCAN": 6.97, "PBEsol": 7.85}, "principal_values_in_HSE06_MHz": [51.5, 28.6, 26.7], "axis_of_b_in_HSE06": "0.20 0.92 -0.34"}, {"nucleus": "¹³⁹La", "count": 1, "place_Å": "-4.96 2.85 1.06", "from_the_nearest_atom_with_the_most_spin_Å": 3.83, "neighbours": "7 O at 2.32 to 2.82 Å", "spin_on_each_atom": {"HSE06": 0.087, "DD-PBE0": 0.087, "r²SCAN": 0.09, "PBEsol": 0.089}, "spin_in_its_sphere_in_HSE06": {"p": 0.003, "d": 0.04, "f": 0.011}, "isotropic_a_MHz": {"HSE06": -21.9, "DD-PBE0": -22.2, "r²SCAN": -18.4, "PBEsol": -11.8}, "axial_b_MHz": {"HSE06": 4.6, "DD-PBE0": 4.83, "r²SCAN": 4.51, "PBEsol": 4.92}, "principal_values_in_HSE06_MHz": [-27.6, -25.3, -12.7], "axis_of_b_in_HSE06": "0.76 -0.44 -0.47"}, {"nucleus": "¹³⁹La", "count": 1, "place_Å": "-6.98 -0.49 1.03", "from_the_nearest_atom_with_the_most_spin_Å": 6.68, "neighbours": "7 O at 2.34 to 2.84 Å", "spin_on_each_atom": {"HSE06": 0.005, "DD-PBE0": 0.005, "r²SCAN": 0.007, "PBEsol": 0.009}, "spin_in_its_sphere_in_HSE06": {"d": 0.003, "f": 0.002}, "isotropic_a_MHz": {"HSE06": 15.8, "DD-PBE0": 15.9, "r²SCAN": 14.3, "PBEsol": 16.3}, "axial_b_MHz": {"HSE06": 0.49, "DD-PBE0": 0.49, "r²SCAN": 0.42, "PBEsol": 0.45}, "principal_values_in_HSE06_MHz": [16.8, 15.5, 15.1], "axis_of_b_in_HSE06": "0.76 -0.64 0.12"}, {"nucleus": "¹³⁹La", "count": 1, "place_Å": "-3.04 6.31 1.03", "from_the_nearest_atom_with_the_most_spin_Å": 4.06, "neighbours": "7 O at 2.34 to 2.79 Å", "spin_on_each_atom": {"HSE06": 0.006, "DD-PBE0": 0.006, "r²SCAN": 0.008, "PBEsol": 0.01}, "spin_in_its_sphere_in_HSE06": {"d": 0.003, "f": 0.002}, "isotropic_a_MHz": {"HSE06": 14.2, "DD-PBE0": 14.3, "r²SCAN": 12.4, "PBEsol": 14.1}, "axial_b_MHz": {"HSE06": 0.54, "DD-PBE0": 0.54, "r²SCAN": 0.47, "PBEsol": 0.54}, "principal_values_in_HSE06_MHz": [15.2, 13.8, 13.4], "axis_of_b_in_HSE06": "0.95 -0.31 0.03"}, {"nucleus": "¹⁷O", "count": 1, "place_Å": "-2.91 4.05 0.41", "from_the_nearest_atom_with_the_most_spin_Å": 2.32, "neighbours": "4 La at 2.32 to 2.46 Å", "spin_on_each_atom": {"HSE06": 0.069, "DD-PBE0": 0.069, "r²SCAN": 0.063, "PBEsol": 0.056}, "spin_in_its_sphere_in_HSE06": {"p": 0.012}, "isotropic_a_MHz": {"HSE06": -1.15, "DD-PBE0": -1.06, "r²SCAN": -3.21, "PBEsol": 0.52}, "core's_part_of_a_in_HSE06_MHz": 2.29, "axial_b_MHz": {"HSE06": -3.64, "DD-PBE0": -3.65, "r²SCAN": -3.55, "PBEsol": -2.66}, "principal_values_in_HSE06_MHz": [-8.43, 2.64, 2.35], "axis_of_b_in_HSE06": "0.14 0.91 0.39", "quadrupole_coupling_eQVzz/h_MHz": {"HSE06": -1.02, "DD-PBE0": -1.02, "r²SCAN": -0.97, "PBEsol": -0.9}, "η_in_HSE06": 0.95}], "agreement_between_methods": {"about": "Each is against HSE06. The overlap is 1 − Σ|s − s′|/Σ(|s| + |s′|) over all atoms, and is 1 where their spins are the same. The counts and the mean are over the shells above that have a principal value of 5 MHz or more in HSE06, and the mean is of the changes' sizes, in the principal value whose axis lies nearest to that of HSE06's largest. DD-PBE0 has nearly HSE06's share of exact exchange in this host, so their agreement is little test.", "DD-PBE0": {"overlap_of_the_atoms'_spins": 1.0, "shells_with_the_same_sign_of_a": "8 of 8", "same_strongest_shell": true, "mean_change_in_the_largest_principal_value_percent": 1}, "r²SCAN": {"overlap_of_the_atoms'_spins": 0.96, "shells_with_the_same_sign_of_a": "8 of 8", "same_strongest_shell": true, "mean_change_in_the_largest_principal_value_percent": 16}, "PBEsol": {"overlap_of_the_atoms'_spins": 0.89, "shells_with_the_same_sign_of_a": "7 of 8", "same_strongest_shell": true, "mean_change_in_the_largest_principal_value_percent": 19}}, "host_crystal": {"space_group": "P-3m1", "primitive_cell_Å": ["3.9352 0.0000 0.0000", "-1.9676 3.4080 0.0000", "0.0000 0.0000 6.1270"], "supercell_matrix": [[2, 4, 0], [2, -2, 0], [-1, -2, -2]], "nearest_image_Å": 13.6}, "run_times": ["a rough start in PBEsol or PBEsol+U, an HSE06 relaxation, and the couplings in HSE06 and then in the three other methods, in VASP (120 atoms): 20,719 s on 16 vCPUs (AMD EPYC)."]}